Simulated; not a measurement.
{"formula": "NiSnTeO6", "space_group": "P-31c", "property": "surface energy and band edges", "of": {"face": "(0 0 0 1)", "terminations": ["Sn, with 3 O at 1.15 Å beneath it as cut", "3 O, with NiTe at 1.07 Å beneath it as cut"]}, "method": {"name": "r²SCAN+U (U = 2.4 eV on Ni) on a slab, with HSE06 for the band edges that are marked so", "program": "dft", "known_error": "Magnets with a gap are untested, and on ten faces of other crystals ionisation energies were on average 0.8 eV too low in r²SCAN and 0.4 eV off in HSE06, and up to 1.7 and 1.1 too low. No slab in those tests had a U."}, "notes": ["The band edges are the crystal's own, and leave out the face's states in the gap, which either side may hold.", "The moments are sizes, for each element's outermost atoms, however deep those lie. Each is within a sphere whose radius is about 0.4 of its atom's shortest bond, so a change in that bond at the face changes the value by that alone.", "The cut breaks 13.5 Sn–O (2.09 Å) bonds per nm², for the two new faces together.", "The slab's two sides differ, so its energy and stress are their means, and any pair of numbers is in the order of the terminations.", "With a U, the d or f electrons at a face may have several states, and no other was sought.", "The slab is bare and stoichiometric. A learned potential (PET-OMat) chose its cut and starting positions, from which r²SCAN+U relaxed it, with its middle held. A reconstruction may have been missed.", "The values leave out spin–orbit coupling.", "The remaining notes are on the crystal's structure and ground state.", "In our tests on oxides of divalent Mn or Ni, the gap in r²SCAN with a U was mostly too narrow, by up to 1.8 eV.", "r²SCAN+U can choose the wrong magnetic order, or give one to a crystal that really has none."], "caution": "Some of these results are doubtful; see the notes after them.", "values": {"mean_surface_energy_J_per_m2": 1.6, "ionisation_energy_eV": [6.3, 9.28], "electron_affinity_eV": [4.91, 7.89], "ionisation_energy_hse06_eV": [6.97, 10.04], "electron_affinity_hse06_eV": [4.65, 7.72], "filled_surface_states_above_valence_top_eV": 0.38, "mean_tensile_surface_stress_averaged_over_directions_N_per_m": 0.8, "outer_atoms_move_out_from_slab_middle_A": [{"Sn": 0.0}, {"O": -0.09}], "moment_within_spheres_of_topmost_atoms_μB": [{"Ni": 1.69}, {"Ni": 0.01}], "their_moment_within_spheres_in_the_crystal_μB": [{"Ni": 1.69}, {"Ni": 1.69}]}, "structure": {"cell": {"a": 5.073, "c": 8.894}, "sites": [["Ni", "2c", "1/3", "2/3", 0.25], ["Sn", "2b", 0, 0, 0], ["Te", "2d", "2/3", "1/3", 0.25], ["O", "12i", 0.0173, 0.3512, 0.6296]], "relaxed_in": "r²SCAN+U (U = 2.4 eV on Ni)", "starting_structure": "a calculated one from the Alexandria database", "slab": {"atoms": 54, "thickness_A": 26.7, "surface_cell": {"a": 5.07, "b": 5.07, "gamma": 120.0}}}, "ground_state": {"method": "r²SCAN+U", "program": "dft", "energy_above_hull_meV_per_atom": 40, "magnetic_order": "antiferromagnetic"}, "notes_on_the_results": {"notes": ["The slab was started in the crystal's magnetic order, and no other was tried at the face. Some Ni atoms near a face lost over 1.5 μB. That may be real, but the run may also have settled in a higher state, which would make its values false.", "Another cut of this face gives 1.85 J/m².", "Another cut of this face gives 1.6 J/m².", "The remaining notes are on the crystal's structure and ground state.", "The crystal lies 40 meV per atom above another structure of this formula, one built by analogy with a form of NiPtTeO₆, in space group P4_2nm."]}, "run_times": {"this_property": ["The learned potential PET-OMat, first guess at the structure, which DFT may not use (18 atoms): 11 s on 4 vCPUs (AMD EPYC).", "The learned potential PET-OMat, screening and relaxations of candidate slabs, 4 runs: from 86 s (at most 96 atoms, 1 face) to 6.5 min (at most 96 atoms, 11 faces) on 16 vCPUs (AMD EPYC), summing to 14 min.", "r²SCAN+U relaxation in a fixed cell (72 atoms, 8 k-points, spin-polarised, cell with vacuum, 6 steps): 91 s on 16 vCPUs (AMD EPYC).", "r²SCAN+U relaxation in a fixed cell (54 atoms, 8 k-points, spin-polarised, cell with vacuum, 5 steps): 6 s on one H100 GPU.", "r²SCAN+U single point, 2 runs (spin-polarised, cell with vacuum): 6 s (54 atoms, 24 k-points) and 8 s (72 atoms, 18 k-points) on one H100 GPU.", "r²SCAN+U single point, 2 runs (18 atoms, spin-polarised): 1.8 min (198 k-points) and 1.9 min (192 k-points) on 4 vCPUs (Intel Xeon 6975P-C).", "r²SCAN+U relaxation in a fixed cell, 8 runs (spin-polarised, cell with vacuum): from 30 s (36 atoms, 16 k-points, 7 steps) to 6.0 min (108 atoms, 15 k-points, 8 steps) on 16 vCPUs (AMD EPYC), summing to 23 min.", "r²SCAN+U single point, 14 runs (spin-polarised): from 15 s (36 atoms, 16 k-points, cell with vacuum) to 6.1 min (108 atoms, 24 k-points, cell with vacuum) on 16 vCPUs (AMD EPYC), summing to 30 min.", "r²SCAN+U single point, 2 runs (spin-polarised): 16 s (18 atoms, 48 k-points) and 41 s (36 atoms, 9 k-points, cell with vacuum) on 4 vCPUs (AMD EPYC).", "r²SCAN+U single point with band energies, 5 runs (spin-polarised, cell with vacuum): from 57 s (54 atoms, 16 k-points, bands at 14 k-points) to 12 min (108 atoms, 24 k-points, bands at 29 k-points) on 16 vCPUs (AMD EPYC), summing to 35 min.", "r²SCAN+U single point with band energies (18 atoms, 48 k-points, bands at 1 k-point, spin-polarised): 18 s on 4 vCPUs (AMD EPYC).", "HSE06 single point (18 atoms, 48 k-points, spin-polarised): 39 s on 16 vCPUs (AMD EPYC).", "HSE06 single point, 5 runs (spin-polarised, cell with vacuum): from 1.9 min (36 atoms, 9 k-points) to 16 min (72 atoms, 8 k-points) on 16 vCPUs (AMD EPYC), summing to 43 min.", "Together these used 39 vCPU-hours and 19 s of an H100.", "These runs were for 5 cuts of its faces together."]}}